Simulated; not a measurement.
{"formula": "C8H30N4O12P4", "space_group": "P-1", "property": "refractive index and optical absorption", "method": {"name": "r²SCAN+rVV10 by independent particles, moved to HSE06's gap, without excitons, local fields, phonons or spin–orbit coupling", "program": "dft", "known_error": "In our tests on three crystals of molecules or rare-gas atoms the refractive index was 6 to 9% too high, partly because their relaxed cells are denser than the measured ones."}, "notes": ["The onsets rest on HSE06's gap, which is too narrow in such crystals, and leave out excitons, which lower a real edge and so take back much of that error, or reverse it. In our two tests, that gap lay 0.3 and 0.4 eV above the measured edge of absorption.", "Coordinates of k are in the reciprocal axes of the conventional cell.", "The remaining notes are on the crystal's structure and ground state.", "In a crystal of molecules, the gap in r²SCAN+rVV10 was typically 35 to 45% narrower than by G₀W₀ in our tests."], "values": {"refractive_index_at_long_wavelengths": 1.62, "electronic_permittivity": 2.63, "refractive_index_at_589_nm": 1.64, "refractive_index_at_589_nm_by_polarisation": {"at 29° from b": 1.62, "at 21° from a": 1.63, "at 46° from c": 1.65}, "birefringence_at_long_wavelengths": 0.033, "birefringence_at_589_nm": 0.033, "abbe_number": 76, "onset_of_direct_absorption_at_1_per_μm_eV": 7.99, "onset_above_band_gap_eV": 0.36, "onset_of_direct_absorption_at_10_per_μm_eV": 8.6, "direct_absorption_at_589_nm_per_μm": 0, "efficiency_of_an_ideal_solar_cell_0.5_μm_thick_by_direct_absorption_percent": 0.0}, "structure": {"cell": {"a": 5.647, "b": 8.02, "c": 10.493, "alpha": 72.51, "beta": 79.27, "gamma": 85.34}, "sites": [["C", "2i", 0.0797, 0.0762, 0.4586], ["C", "2i", 0.2734, 0.0499, 0.9049], ["C", "2i", 0.3103, 0.2327, 0.9129], ["C", "2i", 0.3675, 0.3726, 0.7752], ["H", "2i", 0.0293, 0.1928, 0.4919], ["H", "2i", 0.0172, 0.4821, 0.7545], ["H", "2i", 0.0581, 0.2976, 0.7198], ["H", "2i", 0.1234, 0.8453, 0.6962], ["H", "2i", 0.1138, 0.0098, 0.2793], ["H", "2i", 0.1217, 0.0484, 0.8545], ["H", "2i", 0.1585, 0.2249, 0.2561], ["H", "2i", 0.1484, 0.2765, 0.9712], ["H", "2i", 0.1867, 0.4744, 0.6039], ["H", "2i", 0.2686, 0.0433, 0.4651], ["H", "2i", 0.2339, 0.9604, 1.0069], ["H", "2i", 0.2666, 0.5394, 1.0105], ["H", "2i", 0.4333, -0.0001, 0.8507], ["H", "2i", 0.4583, 0.2283, 0.9676], ["H", "2i", 0.4929, 0.7545, 0.5109], ["P", "2i", 0.3801, 0.6971, 0.3404], ["P", "2i", 0.4449, 0.5807, 0.7972], ["O", "2i", 0.217, 0.8204, 0.2532], ["O", "2i", 0.2427, 0.6081, 0.9163], ["O", "2i", 0.2628, 0.5385, 0.4408], ["O", "2i", 0.3072, 0.4387, 0.1631], ["O", "2i", 0.4067, 0.7283, 0.6738], ["O", "2i", 0.4867, 0.196, 0.5901], ["N", "2i", 0.0548, 0.1189, 0.3138], ["N", "2i", 0.1472, 0.4104, 0.7092]], "relaxed_in": "r²SCAN+rVV10", "starting_structure": "a measured one from the Crystallography Open Database"}, "ground_state": {"method": "r²SCAN+rVV10", "program": "dft", "energy_above_hull_meV_per_atom": 79, "magnetic_order": "none"}, "notes_on_the_results": {"notes": ["Every transition is moved up by 1.26 eV, which makes the least direct gap 7.64 eV, as in HSE06. That is also its band gap.", "The transition across r²SCAN+rVV10's least direct gap, at the zone-boundary point k = (0, 0.5, 0), is weak: its Kane energy 2|p|²/m is 0.04 eV, as a mean over polarisations. The first transition at that point whose mean Kane energy is 1 eV or more lies 1.27 eV higher.", "Direct absorption that is under 1 per μm, but can still matter in a thick piece, begins at the least direct gap of 7.64 eV.", "Some polarisation reaches 1 per μm at 7.88 eV, and at 8.05 eV all of them do, a spread of 0.17 eV. The first polarisation lies at 39° from b and the last at 45° from a, 41° apart.", "Up to 15 eV, the mean ε₂, smoothed by 0.1 eV, has a peak of 3.6 at 13.4 eV."]}, "run_times": {"this_property": ["HSE06 single point with band energies (58 atoms, 18 k-points, bands at 6 k-points): 34 s on 16 vCPUs (AMD EPYC).", "r²SCAN+rVV10 single point with independent-particle optics (58 atoms, 45 k-points, 215 bands, k·p interpolation between the k-points): 45 s on 16 vCPUs (AMD EPYC).", "r²SCAN+rVV10 single point with independent-particle optics (58 atoms, 45 k-points, 1 k-point for the optics, 92 empty bands): 24 s on 16 vCPUs (AMD EPYC).", "Together these used 27 vCPU-minutes."]}}